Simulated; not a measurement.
{"formula": "Sr3Au2Sn3", "space_group": "Cmcm", "property": "orbital make-up of the electronic states", "method": {"name": "r²SCAN, with Löwdin's projections of the states", "program": "our DFT code", "known_error": "In our tests on 61 crystals, our DFT code and VASP agreed within 0.05 eV on a centre and 1 point on a share nine times in ten, but another choice of orbitals often changes a share by 10 to 60% of itself, and typically moves a centre by 0.1 eV, or by 0.3 for an early metal's d and 0.7 for a metal's p."}, "notes": ["Our DFT code projects the states on free atoms' orbitals, made orthogonal by Löwdin's method, and our own script averages over energy, so counts and shares are approximate.", "A shell's centre is the mean energy of the middle 80% of its filled states, over all its element's atoms, and its marks are the means around their 10% and 90% points. Its count includes its share of the bonds, so a formally empty shell has one too.", "Energies are from the Fermi level, and states are counted down to −12 eV, or −17 for Sn 5s and Sn 5p. A shell may have gaps between its marks, so its centre is a mean and needn't be a level. Weight in a distant band can pull a mark far out, and the centre too.", "Densities of states are of both spins, and are converged to about 5%, except beside narrow peaks and in dips. Those at the Fermi level are averaged over about 0.1 eV, so beside a steep edge they take in its tail.", "The rest of the states lies in shells that aren't named, such as most elements' outer s, or in no orbital, as between the atoms. Most metals' empty p shells aren't projected on, so their neighbours' counts and shares take in part of that weight.", "The empty d shell of Sr is projected on for the shares, and not for the counts.", "The d shell of Sr is wide enough to take in part of the neighbours' states, so its weight at the Fermi level can be too high.", "These states are calculated without spin–orbit coupling, which would split Au 5d and Sn 5p."], "values": {"filled_shells": {"Au 5d": {"electrons_per_atom": 9.7, "centre_eV": -4.58, "lower_mark_eV": -5.2, "upper_mark_eV": -3.7}, "Sn 5s": {"electrons_per_atom": 1.7, "centre_eV": -7.12, "lower_mark_eV": -8.8, "upper_mark_eV": -2.8}, "Sn 5p": {"electrons_per_atom": 3.5, "centre_eV": -1.97, "lower_mark_eV": -5.1, "upper_mark_eV": -0.4}}, "states_at_the_fermi_level_per_eV_per_atom": 0.4, "mean_states_per_eV_per_atom_in_ranges_from_the_fermi_level": {"−1.5 to 0 eV": 0.61, "−0.3 to 0 eV": 0.45, "0 to 0.3 eV": 0.35, "0 to 1.5 eV": 0.31}, "shares_at_the_fermi_level_percent": {"Sn 5p": 52, "Sr 4d": 31, "Au 5d": 6, "Sn 5s": 2, "the rest": 8}, "states_at_the_fermi_level_per_eV_per_atom_of_its_element": {"Sr 4d": 0.34, "Au 5d": 0.1, "Sn 5s": 0.023, "Sn 5p": 0.56}}, "structure": {"cell": {"a": 4.819, "b": 11.593, "c": 16.259}, "sites": [["Sr", "4c", 0, 0.1282, 0.25], ["Sr", "8f", 0, 0.4062, 0.1098], ["Au", "8f", 0, 0.3021, 0.6037], ["Sn", "4c", 0, 0.8318, 0.25], ["Sn", "8f", 0, 0.1201, 0.0354]], "relaxed_in": "r²SCAN", "starting_structure": "a calculated one from the Alexandria database"}, "ground_state": {"method": "r²SCAN", "program": "our DFT code", "energy_above_hull_meV_per_atom": 33, "magnetic_order": "none"}, "notes_on_the_results": {"notes": ["Within 1.5 eV of the Fermi level the density of states, per eV and atom and averaged over about 0.1 eV, is highest (0.85) at the upper end of that range. Within 1.5 eV of the Fermi level it is lowest (0.13) at +0.90 eV."]}, "run_times": {"this_property": ["Our DFT code, r²SCAN single point with density of states, 2 runs (16 atoms, 192 k-points, 900-point k-mesh for the density of states): 81 to 88 s each on 16 vCPUs (AMD EPYC).", "Of these, the runs added for the analysis of the shells (methods run: r²SCAN) used 22 vCPU-minutes.", "Of these, the runs added for the analysis of the Fermi level (methods run: r²SCAN) used 23 vCPU-minutes.", "A calculation may also rest on runs that weren't added for it."]}}